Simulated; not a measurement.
{"formula": "Ba5Au2Zn", "space_group": "I4/mcm", "property": "Mössbauer parameters", "of": {"nucleus": "197Au"}, "method": {"name": "r²SCAN", "program": "dft", "known_error": "Those of linear gold(I) were 11 to 38% too small, and those of square-planar gold(III) up to 1.9 mm/s off, most of all where the measured one is near zero. These runs use the DFT code's usual PAW data, as the ground state did."}, "notes": ["The hyperfine field rests on the calculated magnetic order, leaves out its orbital and dipolar parts, which can be as large, and isn't given as a value. It has hardly been tested at this nucleus, and may be several times off.", "Spin–orbit coupling is left out, which can move the gradients at and beside Au. In our tests it moved some heavy elements' by next to nothing, and Bi's in Bi₂Se₃ by over half.", "The gradients are those of the magnetic state, whose order, uneven filling of the orbitals or slight distortion can give a site a gradient or an asymmetry that the structure's symmetry forbids.", "Where the asymmetry is near 1, the signs and Vzz's axis say little.", "The line was fitted to shifts from −1.47 to +2.45 mm/s, so one outside that range may be further off.", "The remaining notes are on the crystal's structure and ground state.", "r²SCAN can give a metal moments that are too large, or that the real one lacks, and can choose the wrong order."], "values": {"sites": {"Au": {"isomer_shift_mm_per_s": null, "quadrupole_splitting_mm_per_s": 1.25, "Vzz_1e21_V_per_m2": 10.2, "asymmetry": 0.99, "contact_hyperfine_field_T": null}}}, "structure": {"cell": {"a": 8.862, "c": 16.21}, "sites": [["Ba", "4c", 0, 0, 0], ["Ba", "16l", 0.1688, 0.6688, 0.1389], ["Au", "8h", 0.3757, 0.8757, 0], ["Zn", "4a", 0, 0, 0.25]], "relaxed_in": "r²SCAN", "starting_structure": "a calculated one from the Alexandria database"}, "ground_state": {"method": "r²SCAN", "program": "dft", "energy_above_hull_meV_per_atom": 27, "magnetic_order": "ferromagnetic"}, "notes_on_the_results": {"notes": ["The parameters are for atoms at rest. Velocities are for the γ ray of 77.3 keV. The splitting has the sign of eQVzz, for the ground level's tabulated quadrupole moment Q of +547 mb (Stone, IAEA, INDC(NDS)-0833, 2021).", "At Au the isomer shift comes out as +6.96 mm/s.", "At Au the asymmetry is so near 1 that the quadrupole splitting and Vzz have no sign.", "At Au the calculation gives a contact hyperfine field of −1.0 T, counted as positive along the crystal's net spin moment.", "By Löwdin's projections in the DFT code, Au's d orbitals hold 9.70 electrons, and dxy + dx²−y² − (dxz + dyz)/2 − dz² is 0.00, with z along the axis of Vzz. These counts move charge from anions to cations, so they compare only between sites with like neighbours, and to about 0.03 electron. A positive imbalance makes Vzz more positive, but uneven p orbitals, which aren't counted, often outweigh it.", "The isomer shift is against a source in Pt, from the density at the nucleus by a straight line that is fitted to the measured shifts of 12 sites. It misses those by nearly a fifth of their range, so the shift isn't given as a value."]}, "run_times": {"this_property": ["r²SCAN single point with electric field gradients (16 atoms, 288 k-points, spin-polarised): 88 s on 16 vCPUs (Intel Xeon).", "r²SCAN single point with electric field gradients on a coarser k-mesh as a check (16 atoms, 147 k-points, spin-polarised): 7.2 min on 4 vCPUs (Intel Xeon).", "r²SCAN single point, 2 runs (16 atoms, 128 k-points, spin-polarised): 45 to 72 s each on 16 vCPUs (AMD EPYC).", "Together these used 83 vCPU-minutes."]}}